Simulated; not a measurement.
{"material": "amorphous Sn₅₁In₄₉ oxide", "nominal_atomic_percent": {"In": 17.79, "O": 63.7, "Sn": 18.51}, "how_its_cells_were_made": "The learned potential PET-MAD-S 1.6 cooled 6 melts of about 101 atoms (starting temperature 3600 to 3900 K) at 79 to 250 K/ps, with its pressure corrected to DFT's, to 45% of their starting temperature, and then to 300 K in a few ps. VASP, in r²SCAN+rVV10 without spin, then relaxed each glass's atoms and volume at 0 K. Springs kept the hot anions from pairing. So fast a quench leaves more disorder than a real glass has, and the composition may really crystallise or unmix.", "cell": "Number 2 of 6. One cell's values scatter about the glass's.", "atoms_in_the_cell": {"In": 18, "O": 63, "Sn": 18}, "structure": {"method": "A learned potential's quench, last relaxed in r²SCAN+rVV10 by our DFT code.", "cubic_cell_side_angstrom": 10.81, "positions_angstrom": {"In": [[10.12, 6.0, 1.9], [5.65, 3.33, 10.0], [3.54, 8.18, 6.75], [1.53, 7.99, 3.99], [4.86, 7.83, 9.75], [7.95, 5.41, 4.86], [0.06, 1.92, 8.35], [4.13, 10.23, 4.18], [7.91, 0.65, 6.36], [6.17, 6.06, 7.45], [2.27, 10.35, 8.81], [6.42, 8.44, 1.76], [4.47, 5.96, 4.01], [0.86, 4.88, 6.34], [5.24, 0.45, 8.34], [7.97, 0.98, 10.44], [9.14, 10.64, 3.28], [4.23, 0.62, 0.98]], "O": [[2.45, 9.51, 5.47], [0.84, 0.26, 7.44], [7.02, 7.98, 10.04], [9.14, 9.79, 6.92], [2.61, 9.6, 2.79], [10.76, 10.57, 1.81], [1.05, 3.69, 4.47], [2.73, 1.17, 4.83], [4.2, 9.5, 8.62], [7.28, 10.79, 8.55], [2.96, 7.05, 10.49], [5.54, 8.42, 3.6], [4.4, 6.75, 8.07], [0.47, 6.77, 5.5], [3.37, 4.47, 2.75], [4.64, 9.1, 0.68], [4.8, 6.33, 1.78], [6.87, 4.21, 6.45], [3.12, 7.03, 5.05], [1.81, 8.44, 8.01], [5.39, 0.28, 2.64], [3.35, 1.41, 8.63], [7.64, 6.63, 1.59], [1.58, 5.47, 8.36], [7.96, 5.63, 8.42], [9.52, 4.53, 6.1], [3.65, 4.1, 10.5], [6.03, 3.14, 1.41], [6.19, 5.33, 10.47], [1.53, 3.07, 7.25], [10.74, 9.42, 4.73], [2.4, 10.7, 0.13], [9.17, 9.9, 10.11], [10.17, 3.94, 8.87], [8.1, 2.36, 4.27], [8.3, 9.25, 1.92], [9.83, 7.05, 10.66], [5.98, 1.45, 6.69], [8.45, 7.48, 4.98], [7.52, 2.82, 9.27], [8.05, 1.16, 1.79], [8.86, 4.62, 0.6], [7.0, 8.1, 7.31], [3.64, 4.18, 5.41], [10.03, 1.59, 10.38], [9.2, 2.01, 7.11], [0.89, 5.13, 0.67], [4.68, 3.73, 8.04], [5.98, 6.56, 5.45], [5.06, 2.38, 4.2], [10.47, 1.15, 4.43], [6.36, 4.78, 3.65], [1.41, 2.58, 10.19], [0.97, 8.66, 10.64], [10.63, 7.87, 2.48], [2.28, 6.98, 2.23], [2.72, 1.79, 2.05], [7.56, 10.32, 4.66], [9.94, 7.62, 8.12], [5.62, 1.18, 10.37], [9.34, 4.83, 3.38], [5.08, 9.58, 5.97], [10.76, 2.73, 1.92]], "Sn": [[10.47, 3.61, 0.01], [5.19, 3.14, 6.1], [6.6, 1.93, 2.95], [0.89, 7.15, 9.21], [2.63, 8.6, 1.08], [8.03, 6.18, 10.33], [1.1, 0.16, 5.45], [6.36, 5.08, 1.71], [10.04, 3.04, 3.88], [1.05, 1.22, 1.04], [8.26, 9.0, 8.59], [2.76, 3.46, 8.78], [9.98, 8.13, 6.13], [9.99, 8.93, 0.85], [2.93, 5.44, 1.05], [6.67, 8.52, 5.29], [2.9, 2.92, 3.86], [8.49, 3.78, 7.75]]}}, "density": {"method": "The volume that VASP's r²SCAN+rVV10 gave after the learned potential's quench.", "known_error": "It was 4% from the measured density (root mean square) in 45 oxide glasses and dense films.", "g_per_cm3": 6.85}, "thermal_conductivity": {"method": "Calculated by the harmonic theory of Allen and Feldman, in r²SCAN+rVV10 without spin, by our plane-wave PAW DFT code. That relaxed the cell's atoms again at its volume, to 0.003 eV/Å, and found its force constants by perturbation theory, at 500 eV and Γ. They were interpolated to 4×4×4 wavevectors, with the long-ranged forces of the Born charges. A mode's diffusivity sums its couplings to the others by the heat flux, and we gave that sum's delta function a Gaussian's standard deviation of 1 meV, which is four spacings of the lower half of the modes. The modes have Bose–Einstein statistics, and the structure is frozen at every temperature. Anharmonicity, the long free paths of sound waves, any electrons' heat and a film's interfaces are left out.", "known_error": "It usually reads low, and it failed its check on films. For about 55 bulk oxide glasses at room temperature, it gave a median 0.8 of the measured value, and 0.65 to 1.1 for eight in ten. About a quarter of those were measured as diffusivities, which we multiplied by our own heat capacities. For 19 oxide and nitride films the median was 0.8 too, but that range was 0.5 to 1.6, and it predicted the changes between one laboratory's films no better than assuming none. In–Zn and In–Ga–Zn oxides read 0.45 to 0.75, and no oxide of Hf or Zr could be checked. Other temperatures are nearly unchecked, and the cold values can be much lower still, as Si₃N₄'s was at 100 K.", "at_300_k_w_per_m_k": 0.819, "along_x_y_and_z_at_300_k_w_per_m_k": [0.826, 0.818, 0.814], "by_temperature_w_per_m_k": {"100 K": 0.446, "150 K": 0.593, "200 K": 0.696, "250 K": 0.769, "300 K": 0.819, "400 K": 0.881, "500 K": 0.915, "600 K": 0.935}}, "dielectric_response": {"method": "Perturbation theory in r²SCAN+rVV10 by our DFT code, on a shifted 2×2×2 mesh, with the ions' part from the harmonic modes at Γ. One soft mode can dominate that part in a cell.", "known_error": "These weren't themselves checked against measurements. In 356 oxide cells both constants were a median 2% above those of a method in VASP, whose static constant erred by about 25% against measured oxides. That one was 1.6 to 1.8 times too high for five of nine films with much La or Zr, and only 0.4 to 0.6 of the four highest measured constants, those of Nb₂O₅, SrTa₂O₆, LaLuO₃ and a bismuth borate.", "electronic_dielectric_constant": 4.5, "static_dielectric_constant": 17.4, "mean_born_charges_e": {"In": 3.37, "O": -2.13, "Sn": 4.07}}, "notes_on_the_results": {"remarks": ["1 of the 6 melts showed Bragg peaks at first, and ended amorphous only when cooled again, faster."]}, "run_times": ["r²SCAN+rVV10 relaxation, perturbation theory with a field and Allen–Feldman sums in our DFT code (99 atoms): 634 s on 16 vCPUs (AMD EPYC)."]}